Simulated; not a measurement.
{"formula": "SrLaPd4", "space_group": "F-43m", "property": "Bader charges", "method": {"name": "r²SCAN, with Bader's analysis of the density", "program": "our DFT code", "known_error": "In our tests on over 100 crystals, our DFT code's and VASP's mean charges of an element differed by 0.01 e in the median, and by about 0.3 e at most, in perchlorates, where our DFT code's match a calculation with all the electrons."}, "notes": ["A Bader charge is not an oxidation state: in a salt it's usually smaller, and in an alloy it also counts how the atoms share the space.", "Our own script averages the atoms' charges, and gives any maximum of the density on a bond between two like atoms of a non-metal or metalloid to those atoms.", "Electrons between the atoms, as in an electride, count as an atom's unless the density has a maximum there."], "structure": {"cell": {"a": 7.838}, "sites": [["Sr", "4a", 0, 0, 0], ["La", "4c", 0.25, 0.25, 0.25], ["Pd", "16e", 0.625, 0.625, 0.625]], "relaxed_in": "r²SCAN", "starting_structure": "a calculated one from the Alexandria database"}, "values": {"mean_charges_e": {"Sr": 1.28, "La": 1.44, "Pd": -0.68}, "mean_basin_volumes_Å3": {"Sr": 17.2, "La": 21.7, "Pd": 20.4}}, "ground_state": {"method": "r²SCAN", "program": "our DFT code", "energy_above_hull_meV_per_atom": 24, "magnetic_order": "none"}, "run_times": {"this_property": ["Our DFT code, r²SCAN single point with Bader charges (6 atoms, 9×9×9 k-mesh): 11 s on 4 vCPUs (AMD EPYC)."]}}